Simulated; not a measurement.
{"material": "amorphous La₀.₆Ga₀.₄O₁.₅ on monolayer WS₂", "family": "amorphous insulators on monolayer channels", "design": {"channel": "WS2", "host": "La", "guest": "Ga", "share": 0.4, "nitrogen": 0}, "what": "one periodic stack of amorphous La₀.₆Ga₀.₄O₁.₅ and monolayer WS₂, with two interfaces", "formula": "Ga18La26W12H8O70S24", "method": "A stack is periodic, with one perfect trigonal prismatic sheet of 12 formula units between the two faces of a film of the insulator. The film was melted and quenched alone by the learned potential PET-MAD, with every mass set to 25 u, and four hydrogens on each face, which extra anions balance (two H₂O in an oxide). Restraints kept it within 21 Å, the anions apart, and each hydrogen on an anion near its face. That potential, with D3's dispersion, laid the sheet on the film and set the stack's height. Then r²SCAN+rVV10 relaxed its atoms for up to about eight steps at Γ, and r²SCAN at one other k-point lined up the sheet and the film's middle by the potentials at their atoms. The insulator's edges are medians over 6 cells of the glass alone, which PET-MAD quenched and r²SCAN relaxed. They are from PBE0 with 1/ε∞ of exact exchange, in one snapshot of PET-MAD's zero-point and 300 K vibrations. The sheet is cut from the 2H crystal, as r²SCAN+rVV10 relaxes that. Its edges are the free sheet's in HSE06, each moved as spin–orbit coupling moves r²SCAN's. The code is our DFT code, but for the crystal, the spin–orbit shifts and the glass's ε∞, which are VASP's.", "check_against_measurements": {"summary": "This method failed its check, against 20 barriers for holes by photoemission on MoS₂ and WS₂ of one or more layers. A change of insulator was 1.31 eV off (root mean square), where 0.5 was allowed and predicting no change gives 1.28. The values were 1.0 eV off, and the worst, one each of TiO₂ and ZnO, 2.5 eV. Three changes of channel on silica were 0.95 eV off, against 0.57. Six conduction edges by internal photoemission were from 0.4 eV too low to 1.4 eV too high. These figures are from before hydrogen was tethered to the anions in the melt. The channel's gap, which the barrier for electrons subtracts, is unchecked, as are the density, the permittivity and the bonds.", "properties": {}}, "caveats": ["The barriers rest on the dipoles of the film's faces, which the potential and the assumed amount of hydrogen set, and the standard errors leave that out. The potential feels no long-range field, and nothing keeps a film unpolarised. So a stack's barriers are for the film's middle, between faces whose own can differ by 2 eV. An insulator that is grown on a sheet may meet it quite differently, and its screening of the sheet's gap isn't included.", "A stack has a gap if r²SCAN gives it over 0.3 eV at its one k-point. The others are averaged in, and the mean is unsound if they are the majority.", "By our own rule, a cell is partly crystallised if its cations' strongest Bragg peak is over half a perfect crystal's. Glassy ones have 0.15 to 0.4 of it, and some lie between.", "The hybrid's gaps of these glasses can miss those of real films by about 2 eV either way. Silica's is 9.9 eV against a measured 8.9 (Afanas'ev and Stesmans, 2000).", "The quick quench leaves defects in some films, such as molecules of water, or silicon with under four anions."], "this_stack": {"electron_barrier_ev": 2.985, "hole_barrier_ev": 0.285, "r2scan_gap_at_one_k_point_ev": 1.28}, "mean_of_all_stacks": {"electron_barrier_ev": 2.59, "hole_barrier_ev": 0.679, "percent_with_a_gap": 100.0}, "partly_crystallised": false, "strongest_bragg_peak_of_the_cations": 0.208, "closest_pair_across_without_hydrogen": {"atoms": "S–O", "angstrom": 2.88}, "hydrogens_on_no_anion": 0, "oxygens_with_two_or_more_hydrogens": 0, "quench_ps": 15.9, "structure_from_learned_potential": {"lattice_angstrom": [[10.97, 0.0, 0.0], [-5.485, 9.5, 0.0], [0.0, 0.0, 25.309]], "sites_fractional": [["W", 0.1546, 0.653, 0.0484], ["S", 0.8194, 0.3194, 0.9867], ["S", 0.8212, 0.3218, 0.1104], ["W", 0.3209, 0.9876, 0.0481], ["S", 0.9873, 0.6529, 0.9872], ["S", 0.9873, 0.6544, 0.1087], ["W", 0.1545, 0.1541, 0.0494], ["S", 0.8183, 0.8221, 0.9886], ["S", 0.822, 0.8191, 0.1119], ["W", 0.3209, 0.487, 0.0491], ["S", 0.9854, 0.1513, 0.9887], ["S", 0.9891, 0.1562, 0.1119], ["W", 0.4853, 0.8184, 0.0506], ["S", 0.1545, 0.4864, 0.9868], ["S", 0.1538, 0.4873, 0.1101], ["W", 0.4879, 0.3215, 0.0489], ["S", 0.154, 0.9884, 0.9868], ["S", 0.1551, 0.9869, 0.1098], ["W", 0.653, 0.6534, 0.0499], ["S", 0.3201, 0.3204, 0.9873], ["S", 0.3209, 0.3205, 0.111], ["W", 0.8208, 0.987, 0.0516], ["S", 0.4875, 0.6548, 0.9878], ["S", 0.4862, 0.6526, 0.1119], ["W", 0.6535, 0.1545, 0.0499], ["S", 0.3219, 0.8198, 0.9872], ["S", 0.3173, 0.8207, 0.1103], ["W", 0.8189, 0.4864, 0.0486], ["S", 0.489, 0.1549, 0.9866], ["S", 0.4863, 0.1541, 0.1106], ["W", 0.9873, 0.8218, 0.0484], ["S", 0.6541, 0.4891, 0.9872], ["S", 0.6544, 0.487, 0.111], ["W", 0.9876, 0.3207, 0.0487], ["S", 0.6531, 0.9851, 0.9915], ["S", 0.6525, 0.9879, 0.1125], ["Ga", 0.9548, 0.1093, 0.6059], ["Ga", 0.5258, 0.7656, 0.5023], ["O", 0.0343, 0.0092, 0.3383], ["La", 0.8164, 0.2545, 0.4766], ["O", 0.2177, 0.4985, 0.5915], ["O", 0.0996, 0.6381, 0.4005], ["O", 0.8125, 0.4165, 0.4102], ["O", 0.072, 0.7227, 0.7935], ["O", 0.8907, 0.213, 0.6437], ["O", 0.9299, 0.6515, 0.3211], ["O", 0.9506, 0.7584, 0.6965], ["Ga", 0.0064, 0.3084, 0.8193], ["O", 0.4939, 0.4879, 0.5824], ["O", 0.6882, 0.8795, 0.7858], ["Ga", 0.939, 0.9778, 0.2732], ["O", 0.8446, 0.7274, 0.4221], ["O", 0.0564, 0.9653, 0.2219], ["La", 0.1753, 0.1855, 0.7328], ["O", 0.9749, 0.848, 0.5476], ["O", 0.7434, 0.2411, 0.5609], ["Ga", 0.853, 0.5626, 0.6869], ["Ga", 0.311, 0.5655, 0.7949], ["O", 0.7554, 0.4522, 0.7432], ["La", 0.9539, 0.3437, 0.2321], ["O", 0.4449, 0.5625, 0.8401], ["O", 0.3422, 0.738, 0.6552], ["Ga", 0.6682, 0.9782, 0.4076], ["O", 0.0298, 0.1813, 0.8616], ["O", 0.8075, 0.4552, 0.2296], ["O", 0.4838, 0.7738, 0.5714], ["O", 0.5287, 0.5471, 0.2625], ["La", 0.4146, 0.5679, 0.6549], ["O", 0.9855, 0.3943, 0.3214], ["La", 0.039, 0.219, 0.3577], ["O", 0.4254, 0.0281, 0.5623], ["La", 0.7456, 0.6932, 0.5863], ["Ga", 0.9686, 0.7971, 0.7701], ["O", 0.3207, 0.6368, 0.2989], ["La", 0.5023, 0.9659, 0.3059], ["La", 0.6085, 0.0196, 0.6083], ["O", 0.4153, 0.2518, 0.7517], ["O", 0.9972, 0.5148, 0.6872], ["O", 0.5353, 0.5023, 0.4185], ["O", 0.0966, 0.5879, 0.2163], ["La", 0.2036, 0.9845, 0.5947], ["O", 0.4142, 0.1942, 0.3906], ["Ga", 0.3695, 0.3325, 0.3993], ["La", 0.6104, 0.1894, 0.8548], ["O", 0.3649, 0.6137, 0.4778], ["O", 0.0086, 0.1706, 0.5378], ["O", 0.1383, 0.4934, 0.8252], ["O", 0.9988, 0.9755, 0.7746], ["O", 0.2983, 0.3943, 0.3439], ["La", 0.0012, 0.6621, 0.4871], ["La", 0.9698, 0.973, 0.4767], ["La", 0.3242, 0.6585, 0.3932], ["O", 0.7956, 0.6941, 0.803], ["Ga", 0.4521, 0.1278, 0.7155], ["O", 0.2781, 0.9911, 0.6907], ["Ga", 0.9457, 0.5138, 0.3595], ["O", 0.6877, 0.7576, 0.4987], ["La", 0.2602, 0.3697, 0.5243], ["O", 0.5866, 0.198, 0.6635], ["O", 0.3125, 0.1936, 0.5446], ["La", 0.8388, 0.9213, 0.8517], ["O", 0.8089, 0.7909, 0.2669], ["Ga", 0.618, 0.2858, 0.3943], ["O", 0.9518, 0.7944, 0.8858], ["Ga", 0.5476, 0.9074, 0.7614], ["O", 0.3277, 0.4588, 0.7404], ["O", 0.3751, 0.7476, 0.7697], ["La", 0.7084, 0.6577, 0.3414], ["O", 0.6434, 0.6629, 0.6842], ["Ga", 0.2608, 0.7119, 0.2464], ["O", 0.791, 0.9327, 0.6105], ["O", 0.7921, 0.5135, 0.619], ["La", 0.8951, 0.5598, 0.8469], ["O", 0.6389, 0.1224, 0.3794], ["O", 0.2, 0.2653, 0.4361], ["O", 0.1554, 0.7343, 0.5653], ["La", 0.5697, 0.3139, 0.5656], ["O", 0.4466, 0.816, 0.2214], ["La", 0.5771, 0.4929, 0.7763], ["O", 0.6829, 0.0212, 0.876], ["La", 0.1911, 0.745, 0.7139], ["O", 0.6414, 0.978, 0.6975], ["O", 0.9855, 0.2241, 0.7549], ["O", 0.9177, 0.1317, 0.2724], ["O", 0.5922, 0.827, 0.3629], ["Ga", 0.6625, 0.3394, 0.2706], ["Ga", 0.291, 0.6965, 0.5841], ["Ga", 0.6861, 0.6063, 0.4628], ["O", 0.9996, 0.4559, 0.5061], ["O", 0.6018, 0.1615, 0.2564], ["La", 0.966, 0.4281, 0.5974], ["O", 0.8593, 0.0805, 0.4228], ["O", 0.2085, 0.3795, 0.2321], ["O", 0.635, 0.401, 0.3322], ["La", 0.8014, 0.2583, 0.7204], ["O", 0.5333, 0.0707, 0.7734], ["O", 0.8378, 0.3093, 0.8261], ["O", 0.652, 0.4073, 0.8514], ["La", 0.8027, 0.8957, 0.7036], ["La", 0.9628, 0.703, 0.2311], ["Ga", 0.3453, 0.4885, 0.2812], ["O", 0.3563, 0.8832, 0.3836], ["O", 0.5733, 0.9394, 0.4722], ["O", 0.7506, 0.5405, 0.5154], ["La", 0.3977, 0.0296, 0.4663], ["O", 0.2307, 0.8469, 0.2773], ["O", 0.5939, 0.2502, 0.4716], ["La", 0.1363, 0.8656, 0.3609], ["O", 0.1461, 0.916, 0.453], ["O", 0.0885, 0.1013, 0.6489], ["H", 0.1547, 0.0338, 0.2243], ["H", 0.4581, 0.866, 0.1888], ["H", 0.5648, 0.625, 0.238], ["H", 0.2454, 0.3577, 0.2012], ["H", 0.6416, 0.9784, 0.9096], ["H", 0.0308, 0.841, 0.9094], ["H", 0.0596, 0.2153, 0.897], ["H", 0.4347, 0.5762, 0.877]]}, "structure_after_r2scan": {"lattice_angstrom": [[10.97, 0.0, 0.0], [-5.485, 9.5, 0.0], [0.0, 0.0, 25.309]], "sites_fractional": [["W", 0.1128, 0.5813, 0.0488], ["S", 0.7793, 0.2477, 0.9875], ["S", 0.7806, 0.2485, 0.1118], ["W", 0.2812, 0.9143, 0.0495], ["S", 0.9453, 0.5811, 0.9867], ["S", 0.9468, 0.5815, 0.1106], ["W", 0.1139, 0.0814, 0.0507], ["S", 0.778, 0.747, 0.9883], ["S", 0.7814, 0.7476, 0.1125], ["W", 0.2799, 0.4141, 0.0504], ["S", 0.9462, 0.079, 0.9883], ["S", 0.9472, 0.0822, 0.1125], ["W", 0.4466, 0.7474, 0.0507], ["S", 0.1141, 0.4141, 0.9875], ["S", 0.1122, 0.4154, 0.1113], ["W", 0.447, 0.2484, 0.0505], ["S", 0.1152, 0.9163, 0.9885], ["S", 0.1147, 0.9133, 0.1114], ["W", 0.6129, 0.5806, 0.0508], ["S", 0.2802, 0.2479, 0.9884], ["S", 0.2802, 0.2479, 0.1128], ["W", 0.7799, 0.914, 0.0507], ["S", 0.4468, 0.5809, 0.9887], ["S", 0.446, 0.5807, 0.113], ["W", 0.6141, 0.0806, 0.05], ["S", 0.2816, 0.748, 0.9873], ["S", 0.2779, 0.7463, 0.1112], ["W", 0.7791, 0.4147, 0.0497], ["S", 0.4485, 0.0826, 0.9877], ["S", 0.447, 0.0806, 0.1119], ["W", 0.9468, 0.7481, 0.049], ["S", 0.6121, 0.4149, 0.9881], ["S", 0.6137, 0.4141, 0.1127], ["W", 0.9465, 0.2476, 0.0494], ["S", 0.6125, 0.9122, 0.9891], ["S", 0.6143, 0.9145, 0.1125], ["Ga", 0.9655, 0.1301, 0.6064], ["Ga", 0.5394, 0.7876, 0.4999], ["O", 0.045, 0.0285, 0.3363], ["La", 0.8281, 0.2726, 0.4777], ["O", 0.232, 0.5273, 0.5927], ["O", 0.1124, 0.6575, 0.4004], ["O", 0.8249, 0.4363, 0.4115], ["O", 0.0972, 0.7613, 0.7944], ["O", 0.9066, 0.2365, 0.645], ["O", 0.9376, 0.666, 0.3205], ["O", 0.9688, 0.7864, 0.6955], ["Ga", 0.0199, 0.3296, 0.8195], ["O", 0.5015, 0.5078, 0.5838], ["O", 0.6978, 0.9063, 0.7902], ["Ga", 0.9506, 0.9972, 0.2715], ["O", 0.8617, 0.7484, 0.4208], ["O", 0.0772, 0.9978, 0.2205], ["La", 0.1926, 0.2121, 0.7302], ["O", 0.9864, 0.8695, 0.5475], ["O", 0.7549, 0.2602, 0.562], ["Ga", 0.8707, 0.5894, 0.6875], ["Ga", 0.3229, 0.5883, 0.7943], ["O", 0.7801, 0.484, 0.7465], ["La", 0.9641, 0.3634, 0.2351], ["O", 0.4626, 0.5963, 0.8401], ["O", 0.3676, 0.7805, 0.6532], ["Ga", 0.6831, 0.0006, 0.4063], ["O", 0.0373, 0.2051, 0.8661], ["O", 0.8141, 0.4682, 0.2288], ["O", 0.4979, 0.7953, 0.569], ["O", 0.5407, 0.5561, 0.2609], ["La", 0.4291, 0.5966, 0.6544], ["O", 0.0019, 0.4168, 0.3223], ["La", 0.054, 0.2393, 0.358], ["O", 0.4379, 0.0506, 0.5624], ["La", 0.7584, 0.7159, 0.5857], ["Ga", 0.9911, 0.8295, 0.7683], ["O", 0.343, 0.6657, 0.292], ["La", 0.5158, 0.9893, 0.3063], ["La", 0.617, 0.037, 0.6093], ["O", 0.4332, 0.2794, 0.7527], ["O", 0.0156, 0.5429, 0.6881], ["O", 0.5522, 0.528, 0.4178], ["O", 0.111, 0.6034, 0.2112], ["La", 0.2138, 0.005, 0.5944], ["O", 0.4277, 0.2194, 0.3907], ["Ga", 0.3851, 0.3591, 0.3999], ["La", 0.622, 0.213, 0.854], ["O", 0.3774, 0.637, 0.4749], ["O", 0.0188, 0.1925, 0.5383], ["O", 0.1519, 0.5151, 0.8267], ["O", 0.0175, 0.0055, 0.7768], ["O", 0.3166, 0.4297, 0.3456], ["La", 0.0145, 0.6818, 0.4872], ["La", 0.9895, 0.0008, 0.4775], ["La", 0.3365, 0.6749, 0.3903], ["O", 0.8135, 0.7271, 0.7987], ["Ga", 0.4653, 0.1525, 0.7164], ["O", 0.2895, 0.0188, 0.692], ["Ga", 0.9561, 0.5324, 0.3607], ["O", 0.703, 0.7818, 0.4974], ["La", 0.271, 0.3924, 0.5251], ["O", 0.6003, 0.2208, 0.6648], ["O", 0.3186, 0.2116, 0.5429], ["La", 0.8555, 0.9439, 0.8515], ["O", 0.8206, 0.8093, 0.2639], ["Ga", 0.6307, 0.3084, 0.3949], ["O", 0.9568, 0.8033, 0.8912], ["Ga", 0.559, 0.93, 0.7611], ["O", 0.3404, 0.4828, 0.7398], ["O", 0.3869, 0.769, 0.7686], ["La", 0.7226, 0.6798, 0.3418], ["O", 0.6553, 0.6843, 0.6873], ["Ga", 0.2702, 0.7357, 0.2428], ["O", 0.8025, 0.9535, 0.6123], ["O", 0.8052, 0.5372, 0.6204], ["La", 0.9074, 0.5785, 0.8387], ["O", 0.6531, 0.145, 0.3775], ["O", 0.2132, 0.29, 0.4356], ["O", 0.1678, 0.7572, 0.5649], ["La", 0.5812, 0.3341, 0.5657], ["O", 0.4505, 0.8604, 0.2155], ["La", 0.5912, 0.5218, 0.7737], ["O", 0.6908, 0.0401, 0.8861], ["La", 0.2081, 0.7723, 0.7122], ["O", 0.6578, 0.0028, 0.6992], ["O", 0.0003, 0.2464, 0.7557], ["O", 0.9236, 0.1483, 0.2705], ["O", 0.6069, 0.8491, 0.3615], ["Ga", 0.6629, 0.3599, 0.2694], ["Ga", 0.3069, 0.7244, 0.5833], ["Ga", 0.703, 0.6308, 0.4624], ["O", 0.0128, 0.4736, 0.5068], ["O", 0.583, 0.1794, 0.254], ["La", 0.9781, 0.4507, 0.5977], ["O", 0.8736, 0.1024, 0.422], ["O", 0.2155, 0.3888, 0.2348], ["O", 0.6511, 0.4243, 0.3327], ["La", 0.8151, 0.2803, 0.7199], ["O", 0.5428, 0.0915, 0.7743], ["O", 0.8507, 0.3294, 0.827], ["O", 0.6645, 0.4309, 0.8521], ["La", 0.8158, 0.9183, 0.7053], ["La", 0.9745, 0.7207, 0.2325], ["Ga", 0.3599, 0.5098, 0.2798], ["O", 0.3662, 0.9028, 0.3794], ["O", 0.5858, 0.9619, 0.4702], ["O", 0.7618, 0.5611, 0.5156], ["La", 0.4102, 0.0502, 0.4665], ["O", 0.2176, 0.8562, 0.2725], ["O", 0.6053, 0.2707, 0.4717], ["La", 0.1433, 0.8815, 0.362], ["O", 0.1605, 0.936, 0.4532], ["O", 0.0997, 0.1213, 0.6484], ["H", 0.1697, 0.0277, 0.2349], ["H", 0.4571, 0.9353, 0.1935], ["H", 0.5842, 0.638, 0.2382], ["H", 0.2203, 0.3067, 0.2243], ["H", 0.6055, 0.9494, 0.8831], ["H", 0.0579, 0.8556, 0.8941], ["H", 0.0687, 0.2467, 0.9005], ["H", 0.4272, 0.5593, 0.8747]]}, "definitions": "The barrier for holes is the channel's valence edge less the insulator's, and that for electrons is the insulator's conduction edge less the channel's. By our own rule, the glass's valence edge passes over one filled level for every 20 anions, which in oxides usually puts it 0.2 to 0.7 eV under the highest, and with nitrogen can put it further. Its conduction edge passes over up to as many empty levels that are spread over fewer than ten atoms.", "run_times": ["r²SCAN and HSE06 on the channel in our DFT code, 2 runs (3 to 12 atoms): 22 to 28 s each on 16 vCPUs (AMD EPYC, Intel Xeon).", "melt, quench and vibrations of the glass with PET-MAD, 6 runs (100 atoms): 925 to 2,149 s each on 4 vCPUs (AMD EPYC, Intel Xeon).", "r²SCAN relaxation of the glass in our DFT code, 6 runs (100 atoms): 144 to 600 s each on 16 vCPUs (AMD EPYC).", "levels of the glass in our DFT code, once with HSE06 and twice with dielectric-dependent PBE0, 6 runs (100 atoms): 343 to 1,923 s each on 16 vCPUs (AMD EPYC, Intel Xeon).", "melt and quench of the film with PET-MAD, 16 runs (122 atoms): 1,922 to 2,741 s each on 4 vCPUs (AMD EPYC).", "relaxation of the sheet on the film with PET-MAD and D3, 16 runs (158 atoms): 393 to 560 s each on 4 vCPUs (AMD EPYC).", "r²SCAN+rVV10 relaxation of the stack in our DFT code, 16 runs (158 atoms): 78 to 249 s each on 16 vCPUs (AMD EPYC, Intel Xeon)."]}